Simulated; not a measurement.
{"formula": "Ta3Ru", "space_group": "Cmcm", "property": "relaxed structure and formation energy", "method": {"name": "r²SCAN", "program": "dft", "known_error": "On alloys and other crystals with few anions or none in our tests, it missed measured formation enthalpies by 0.05 eV per atom and volumes by 1.5% on average. Its competing phases and elements may have used any of our builds. Put on one zero, their energies agreed within 0.13 meV per atom in nine of ten, but about one magnetic run in fifty ended in another state."}, "notes": ["A learned potential took the relaxation's first steps, and DFT finished it. No distortion of lower symmetry was looked for, except any that an order of spins or orbitals brings, so the crystal may be unstable against one.", "The values with spin–orbit coupling rest on a further run, with no atom moved. All the others leave it out.", "The hull is built from a list of measured and predicted phases of these elements, in the same method. Most of those were relaxed by a learned potential and then loosely by DFT, which in a few left the potential's cell as it was.", "In our tests the cohesive energies of 22 transition metals missed by 0.4 eV per atom on average, and a compound carries its elements' errors in proportion.", "The states at the Fermi level are averaged over about 0.1 eV.", "A label such as Ta1 counts that element's sites, in the structure's order.", "The formation energy is relative to bcc Ta and hcp Ru."], "structure": {"cell": {"a": 6.477, "b": 9.064, "c": 4.553}, "sites": [["Ta", "4c", 0, 0.1224, 0.25], ["Ta", "8g", 0.2462, 0.3754, 0.25], ["Ru", "4c", 0, 0.6254, 0.25]], "relaxed_in": "r²SCAN", "before_relaxation": {"source": "a calculated one from the Alexandria database", "space_group": "Cmcm", "cell": {"a": 6.51, "b": 9.114, "c": 4.571}, "sites": [["Ta", "4c", 0, 0.1228, 0.25], ["Ta", "8g", 0.2466, 0.3754, 0.25], ["Ru", "4c", 0, 0.6257, 0.25]]}}, "values": {"formation_energy_eV_per_atom": -0.275, "energy_above_hull_meV_per_atom": 38, "cohesive_energy_eV_per_atom": 7.82, "band_gap_eV": 0.0, "states_at_fermi_level_per_eV_per_atom": 0.46, "unenhanced_sommerfeld_coefficient_mJ_per_K2_per_mol_of_atoms": 1.07, "density_g_per_cm3": 16.0, "volume_Å3_per_atom": 16.71, "magnetic_order": "none", "formation_energy_with_spin_orbit_eV_per_atom": -0.282, "band_gap_with_spin_orbit_eV": 0.0, "states_at_fermi_level_with_spin_orbit_per_eV_per_atom": 0.45, "dimensions_of_bonding": 3, "is_polar": false, "nearest_neighbours_Å": {"Ta–Ru": 2.77, "Ta–Ta": 2.78}, "neighbours": {"Ta1": "10 Ta (8 at 2.78 to 2.81 and 2 at 3.18 Å) and 4 Ru (2 at 3.23 and 2 at 3.24 Å)", "Ta2": "4 Ru (1 at 2.77, 2 at 2.78 and 1 at 2.80 Å) and 10 Ta (4 at 2.78 to 2.81 and 6 at 3.19 to 3.29 Å)", "Ru": "12 Ta (8 at 2.77 to 2.80 and 4 at 3.23 to 3.24 Å) and 2 Ru at 3.22 Å"}, "lowest_mixture_of_other_formulas": [{"formula": "Ta4Ru", "space_group": "I4/m", "share_of_atoms": 0.625, "formation_energy_eV_per_atom": -0.255, "structure_is_from": "Alexandria"}, {"formula": "Ta2Ru", "space_group": "I4/mmm", "share_of_atoms": 0.375, "formation_energy_eV_per_atom": -0.337, "structure_is_from": "Alexandria"}], "energy_above_that_mixture_meV_per_atom": 11}, "notes_on_the_results": {"notes": ["The crystal lies 38 meV per atom above another structure of this formula, one from Alexandria in space group P4/mmm. That structure has a formation energy of −0.313 eV per atom and 16.8 Å³ per atom, and is listed with 4 atoms in its primitive cell. On its own mesh of k-points, that structure's gap is zero in r²SCAN.", "No lower state came from starting with parallel or opposed spins."]}, "run_times": {"relaxation_and_ground_state": ["The learned potential PET-MAD, first guess at the structure, which DFT may not use (8 atoms): 11 s on 4 vCPUs (AMD EPYC).", "r²SCAN single point, 8 runs (8 atoms): from 12 s (240 k-points, light settings) to 36 s (240 k-points, spin-polarised, light settings) on 4 vCPUs (Intel Xeon), summing to 2.9 min.", "r²SCAN single point, 4 runs (16 atoms, spin-polarised, light settings): from 10 s (120 k-points) to 13 s (128 k-points) on 16 vCPUs, summing to 44 s.", "r²SCAN relaxation (8 atoms, 256 k-points, 6 steps): 7 s on 16 vCPUs (Intel Xeon).", "r²SCAN single point with band energies (8 atoms, 360 k-points, bands at 275 k-points): 13 s on 16 vCPUs (Intel Xeon).", "r²SCAN single point with density of states (8 atoms, 216 k-points, 1,728-point k-mesh for the density of states): 9 s on 16 vCPUs (Intel Xeon).", "r²SCAN+SOC single point with density of states (8 atoms, 216 k-points, 1,728-point k-mesh for the density of states): 33 s on 16 vCPUs (Intel Xeon).", "Together these used 41 vCPU-minutes."]}}